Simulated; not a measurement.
{"fragment": "RhCl(CO)2", "formula": "RhC2O2Cl", "covered_by": "Al*, 6 in the cell, or 5.6 a nm²", "face": "Rh(211)", "about": "Part of a network of reactions for the thermal atomic layer deposition of Rh on itself. The slab was cut from the crystal at rev-vdW-DF2's lattice (a = 3.811 Å), and is 8.4 Å thick, with its lowest 50% of atoms held. It has (111) terraces three atoms wide, between (100) steps. In rev-vdW-DF2's tests of this slab with Cl, CO and an adatom, a finer k-mesh than the energies' moved an energy of adsorption by up to 0.02 eV (1.3%), a wider cell (where the site was the same) by 0.006 eV (0.4%), and more held layers by 0.03 eV (1.7%), where the percentages are of those energies' mean size. The clean slab has no moment in rev-vdW-DF2, but r²SCAN+rVV10 has a magnetic state that is 2 meV an atom lower, which isn't used.", "method": "Plane-wave PAW DFT in our DFT code. rev-vdW-DF2 made the structures and vibrations, from starts that learned potentials proposed, and r²SCAN+rVV10, optB88-vdW and RPBE are single points on those structures. optB88-vdW is close kin to rev-vdW-DF2, so their agreement shows little. RPBE has no dispersion, so it binds large fragments too weakly, to the slab and to each other. A star marks what is adsorbed. Energies are electronic, with no zero-point energy unless they say so. PET-MAD ran with D3 dispersion. The slab is Rh72, with its lowest 36 atoms held, in a cell of 1.07 nm² by 25 Å, with a dipole correction. Its k-mesh is 2×2 shifted for structures and 3×3 for energies, which are extrapolated from a Gaussian smearing of 0.2 eV. Each energy had a search for lower electronic states. rev-vdW-DF2's also tested for a magnet, and the other methods have spin only where it found one. In a bond or a structure the slab's atoms are marked (s) and the layer's (l), and z is from the slab's highest atom under the layer alone. Atoms count as bonded within 1.22 times the sum of their covalent radii plus 0.1 Å, and hollows of different stacking aren't told apart. Wavenumbers are with the slab held still, so by the reduced mass the stretch of a bond to one of its atoms is too low, by up to about half where that atom is much the lighter. The layer is held still too, so the stretch of a heavy atom's bond to one of its light atoms can be several times too low. The layer serves as the surface. Its atoms stay near their places in the lowest arrangement found in which all touch the slab, and none of the slab's moves by over about 1.8 Å. Each energy is taken against that layer alone. Whatever the equation names is added to the whole layer. Whether such a layer would form, or last at a process's temperature, isn't tested here.", "the_layer_alone_in_rev-vdW-DF2": {"copies_by_their_bonds": {"Al to 5 Rh": 6}, "contacts_of_bonding_length_between_copies": {"Al–Al": 6}}, "known_errors": ["Against 9 binding energies of H, O and small molecules on Ru, Rh and Ir, derived from measurements, the mean absolute error was 0.33 eV (29% of the mean size) in rev-vdW-DF2, 0.49 (43%) in r²SCAN+rVV10, 0.33 (29%) in optB88-vdW and 0.29 (25%) in RPBE. In rev-vdW-DF2, all of them were too strong. RPBE's error is mostly that of NH₃ and two alkanes, which it binds too weakly or not at all. In rev-vdW-DF2, 7 differences between them of over 0.2 eV (0.61 on average) were 25% off, and 100% had the right sign. So rev-vdW-DF2 missed our pass mark (0.2 eV and 25%, with differences under 50% off and 85% right in sign). Trends between faces are barely tested. No measured case had a halogen, a precursor or a large ligand, or was on Mo or a compound.", "In all 26 whole reactions that were checked against tabulated enthalpies (of metal halides, carbonyls and RuO₄), all four methods put the way from the gaseous precursor to the film too far uphill, by a mean 1.6 to 1.9 eV a molecule (47% to 57% of the mean size). Their spread doesn't show this error, and how it's shared among the steps is unknown.", "That check is of clean faces. Among spectators only two values were checked, water's binding among O on Ru and CO's barrier to burning among O on Rh (with 0.44 of a layer, against the measured 0.5), and the mean absolute error was 0.18 eV (20% of the mean size) in rev-vdW-DF2, 0.33 (37%) in r²SCAN+rVV10, 0.18 (21%) in optB88-vdW and 0.27 (30%) in RPBE. These are too few for a pass.", "A lower arrangement may exist. A fragment that is no step's reactant has seldom had such a start.", "Of 161 random states and tops on covered faces, a search twice as long from another seed found one lower by over 0.1 eV for 29 (18%), by 1.12 eV at most, and only a higher one for 25. It found one for 1 of the 2 that had none.", "In 14 random cases with no spin in the narrower cells, VASP's r²SCAN+rVV10 gave the saddles' heights over their two ends within 0.008 eV of this program's on average (1.0% of their mean size), and 0.04 eV at worst."], "search": "The learned potential PET-MAD relaxed 112 starts, and then 96 changes to the lowest. The starts brought the free molecule down onto the layer, and as that could bond its centre to the surface, 72 more were docked. Another learned potential relaxed the lowest again, with more starts. DFT relaxed 6 of the proposed structures.", "reaction": "RhCl(CO)2(g) → RhCl(CO)2*", "its_energy_eV": {"covered": {"rev-vdW-DF2": -4.3, "r²SCAN+rVV10": -4.84, "optB88-vdW": -4.22, "RPBE": -2.61, "range": "2.23 eV, 56% of their mean size (0.62 eV without RPBE)", "signs": "agree"}, "clean": {"rev-vdW-DF2": -4.38, "r²SCAN+rVV10": -4.92, "optB88-vdW": -4.29, "RPBE": -2.63}}, "rise_from_the_clean_face_eV": {"rev-vdW-DF2": 0.08, "r²SCAN+rVV10": 0.08, "optB88-vdW": 0.06, "RPBE": 0.03, "range": "0.05 eV, of values near zero (0.02 eV without RPBE)", "signs": "too near zero to tell"}, "in_rev-vdW-DF2": {"bonded": "Rh to 2 Al and 2 Rh; C to 3 Rh; Cl to 2 Rh", "bonded_on_the_clean_face": "Rh to 5 Rh; C to 1 Rh (×2); Cl to 3 Rh", "bonds_to_the_slab_Å": {"Rh1–Al(l)": [2.38, 2.42], "Rh1–Rh(s)": [2.85, 2.93], "C4–Rh(s)": [1.99, 2.06, 2.2], "Cl6–Rh(s)": [2.42, 2.55]}, "own_bonds_Å": {"Rh1–C2": 1.84, "C2–O3": 1.16, "Rh1–O5": 2.37, "C4–O5": 1.22, "Rh1–Cl6": 2.65}, "bader_charge_e": -1.66, "bader_charges_e": {"Rh1": -0.6, "C2": 0.93, "O3": -1.11, "C4": 0.62, "O5": -1.08, "Cl6": -0.42}, "work_function_eV": {"the_layer_alone": 4.76, "with_it": 5.29}, "wavenumbers_cm-1": "43 61 88 94 120 128 160 172 209 239 292 362 397 426 444 499 1571 1986", "structure_Å": "Rh1 0.00 0.00 1.78; C2 -0.89 -0.55 3.30; O3 -1.46 -0.94 4.23; C4 2.46 0.36 1.14; O5 2.30 0.12 2.33; Cl6 0.26 2.63 2.05; Rh(s) -0.51 1.37 -0.76; Rh(s) 1.57 -0.35 -0.57; Al(l) 0.05 -2.17 0.70; Al(l) -2.02 -0.48 0.63; Rh(s) 1.98 2.28 0.19; Rh(s) 4.10 0.55 0.04; Rh(s) -0.12 3.97 0.07"}, "doubts": ["Some of these results are doubtful; see the notes after them."], "notes_on_the_results": {"doubts": ["RhCl(CO)2* has a ligand that touches its Rh only by another atom than the usual C, which is 2.56 Å away.", "In rev-vdW-DF2 1 of 6 starts of RhCl(CO)2* didn't stay as they were. The lowest of those became Rh(CO)2* + Cl*, 0.06 eV above the given state, which may be short-lived.", "On PET-MAD 50 of 112 starts of RhCl(CO)2* broke up, so it may split as it lands. Its state is only the lowest that stayed whole.", "In rev-vdW-DF2 2 of 5 starts of RhCl(CO)2* on the clean face didn't stay as they were. The lowest of those became Rh(CO)2* + Cl*, 0.30 eV below the given state, which may be short-lived.", "On PET-MAD 28 of 112 starts of RhCl(CO)2* on the clean face broke up, so it may split as it lands. Its state is only the lowest that stayed whole."]}, "run_times": ["a search for a fragment's layers with the learned potential PET-MAD (96 atoms): 2,856 s on 16 vCPUs (AMD EPYC).", "anneals by molecular dynamics, and relaxations with a learned potential, and not DFT (78 atoms): 86 s on one shared H100.", "relaxations with a learned potential, and not DFT, 2 runs (78 to 84 atoms): 1 to 32 s each on one shared H100.", "rev-vdW-DF2 relaxation of a slab in our DFT code, 8 runs (78 to 84 atoms): 40 to 698 s each on 16 vCPUs (AMD EPYC, Intel Xeon).", "rev-vdW-DF2 single point on a slab in our DFT code, with a search for lower electronic states, 3 runs (78 to 84 atoms): 28 to 835 s each on 16 vCPUs (AMD EPYC).", "a search for a fragment's poses with the learned potential PET-MAD (84 atoms): 1,688 s on 16 vCPUs (Intel Xeon).", "r²SCAN+rVV10 single point on a slab in our DFT code, with a search for lower electronic states, 2 runs (78 to 84 atoms): 129 to 466 s each on 16 vCPUs (AMD EPYC, Intel Xeon).", "optB88-vdW single point on a slab in our DFT code, with a search for lower electronic states, 2 runs (78 to 84 atoms): 42 to 64 s each on 16 vCPUs (AMD EPYC).", "RPBE single point on a slab in our DFT code, with a search for lower electronic states, 2 runs (78 to 84 atoms): 50 to 127 s each on 16 vCPUs (AMD EPYC, Intel Xeon).", "rev-vdW-DF2 force constants of an adsorbate by finite differences in our DFT code (84 atoms): 836 s on 16 vCPUs (AMD EPYC)."]}